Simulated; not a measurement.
{"formula": "KGdCuO3", "space_group": "C2/m", "property": "relaxed structure and formation energy", "method": {"name": "r²SCAN", "program": "dft", "known_error": "On oxides and halides in our tests, it missed measured formation enthalpies by 0.07 eV per atom and volumes by 1% on average. Its competing phases and elements may have used any of our builds. Put on one zero, their energies agreed within 0.13 meV per atom in nine of ten, but about one magnetic run in fifty ended in another state."}, "notes": ["A learned potential took the relaxation's first steps, and DFT finished it. No distortion of lower symmetry was looked for, except any that an order of spins or orbitals brings, so the crystal may be unstable against one.", "The hull is built from a list of measured and predicted phases of these elements, in the same method. Most of those were relaxed by a learned potential and then loosely by DFT, which in a few left the potential's cell as it was.", "In our tests the cohesive energies of 22 transition metals missed by 0.4 eV per atom on average, and a compound carries its elements' errors in proportion.", "A label such as O1 counts that element's sites, in the structure's order.", "The formation energy is relative to bcc K, ferromagnetic hcp Gd, fcc Cu and O₂ molecules.", "Our list of phases has no other structure of this formula, so none was compared.", "r²SCAN binds monovalent Cu in oxides too weakly against divalent Cu and the metal, by about 0.1 eV for each Cu atom in our test against measurement. So it makes Cu₂O unstable against CuO and Cu, though the real one is stable.", "Its gap is called direct or indirect in the zone of the magnetic cell, which is twice as large as the crystal's primitive cell and folds its bands.", "r²SCAN can choose the wrong magnetic order, or give one to a crystal that really has none."], "caution": "Some of these results are doubtful; see the notes after them.", "values": {"formation_energy_eV_per_atom": -2.226, "energy_above_hull_meV_per_atom": 0, "cohesive_energy_eV_per_atom": 5.11, "band_gap_eV": 1.25, "gap_is_direct": true, "least_direct_gap_eV": 1.25, "density_g_per_cm3": 5.93, "volume_Å3_per_atom": 14.37, "magnetic_order": "antiferromagnetic", "kind_of_order_is_decided_in_this_method": true, "net_moment_μB_per_formula_unit": 0.0, "dimensions_of_bonding": 3, "is_polar": false, "nearest_neighbours_Å": {"Cu–O": 1.92, "Gd–O": 2.3, "K–O": 2.65}, "neighbours": {"K": "7 O at 2.65 to 2.89 Å", "Gd": "7 O at 2.30 to 2.48 Å", "Cu": "4 O (2 at 1.92, 1 at 1.93 and 1 at 1.96 Å) [CuO₄ square]", "O1": "2 Cu at 1.92 Å (174° apart), 2 Gd at 2.35 and 2.40 Å and 2 K at 2.75 and 2.85 Å", "O2": "1 Cu at 1.96 Å, 3 Gd (1 at 2.30 and 2 at 2.48 Å) and 2 K at 2.89 Å", "O3": "1 Cu at 1.93 Å, 2 Gd at 2.37 Å and 3 K (1 at 2.65 and 2 at 2.87 Å)"}, "shortest_distances_of_other_pairs_Å": {"Gd–Cu": 3.08, "Cu–Cu": 3.13, "K–Cu": 3.29, "K–Gd": 3.55, "K–K": 3.56, "Gd–Gd": 3.59}, "lowest_mixture_of_other_formulas": [{"formula": "Gd2O3", "space_group": "Ia-3", "share_of_atoms": 0.417, "formation_energy_eV_per_atom": -3.722, "structure_is_from": "the Materials Project"}, {"formula": "K4Cu3O6", "space_group": "C2/m", "share_of_atoms": 0.361, "formation_energy_eV_per_atom": -1.205, "structure_is_by_analogy": true}, {"formula": "KCu2O2", "space_group": "Pnma", "share_of_atoms": 0.139, "formation_energy_eV_per_atom": -0.967, "structure_is_by_analogy": true}, {"formula": "KCuO", "space_group": "I4/mmm", "share_of_atoms": 0.083, "formation_energy_eV_per_atom": -1.091, "structure_is_from": "the Materials Project"}], "energy_above_that_mixture_meV_per_atom": -15}, "structure": {"cell": {"a": 12.83, "b": 3.831, "c": 7.252, "beta": 104.59}, "sites": [["K", "4i", 0.1435, 0, 0.0628], ["Gd", "4i", 0.1501, 0, 0.5768], ["Cu", "4i", 0.4924, 0, 0.7123], ["O", "4i", 0.0072, 0, 0.3005], ["O", "4i", 0.3343, 0, 0.632], ["O", "4i", 0.3527, 0, 0.231]], "relaxed_in": "r²SCAN", "before_relaxation": {"source": "a calculated one, made by putting other elements into a structure from the Materials Project or the Crystallography Open Database and relaxing it with the learned potential PET-OMat", "space_group": "C2/m", "cell": {"a": 12.862, "b": 3.874, "c": 7.406, "beta": 104.69}, "sites": [["K", "4i", 0.1431, 0, 0.0623], ["Gd", "4i", 0.15, 0, 0.5757], ["Cu", "4i", 0.4928, 0, 0.707], ["O", "4i", 0.0072, 0, 0.303], ["O", "4i", 0.3345, 0, 0.6286], ["O", "4i", 0.3517, 0, 0.2337]]}}, "notes_on_the_results": {"notes": ["Through its 7 O, Gd shares edges with 5 Gd and 4 Cu, and a corner with 1 Cu. Through its 4 O, Cu shares edges with 4 Gd, and corners with 1 Gd and 2 Cu (Cu–O–Cu 174°). That count leaves out K.", "The relaxed crystal is itself among the listed phases, one from our own calculations.", "Without a U, the gap in r²SCAN of a compound with moments on an open d shell can be several times too narrow."]}, "run_times": {"relaxation_and_ground_state": ["r²SCAN single point, 3 runs (12 atoms, spin-polarised): from 12 s (60 k-points) to 2.2 min (540 k-points) on 4 vCPUs, summing to 2.7 min.", "r²SCAN single point, 29 runs (spin-polarised): from 10 s (12 atoms, 192 k-points, light settings) to 42 s (24 atoms, 120 k-points) on 16 vCPUs (Intel Xeon), summing to 11 min.", "r²SCAN relaxation (12 atoms, 225 k-points, spin-polarised, 5 steps): 4 s on one H100 GPU.", "r²SCAN relaxation, 2 runs (spin-polarised, 6 steps): 35 s (24 atoms, 36 k-points) and 38 s (12 atoms, 225 k-points) on 16 vCPUs (Intel Xeon).", "r²SCAN single point with band energies, 2 runs (24 atoms, 120 k-points, spin-polarised): 65 s (bands at 52 k-points) and 78 s (bands at 118 k-points) on 16 vCPUs (Intel Xeon).", "Together these used 3.9 vCPU-hours and 4 s of an H100."]}}